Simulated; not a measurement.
{"formula": "MgMoF6", "space_group": "R-3", "property": "band gap", "method": {"name": "HSE06, without phonons or spin–orbit coupling", "program": "dft", "known_error": "In our one test on a magnet of a 4d or 5d metal HSE06's gap was about 2 eV wider than the measured one, and in 44 magnetic insulators of 3d metals it missed by 0.7 eV on average."}, "notes": ["Those differ slightly, which adds to the error of any difference between the runs, and can by itself fail a check.", "The least direct gap is taken within one spin.", "An atomic sphere holds only a third to three quarters of a 4d or 5d ion's spin.", "Coordinates of k are in the reciprocal axes of the conventional cell.", "The remaining notes are on the crystal's structure and ground state.", "The gap in r²SCAN+U may be too narrow, but a U on Mo or W can also open a gap in a crystal that is really a metal.", "r²SCAN+U can choose the wrong magnetic order, or give one to a crystal that really has none."], "caution": "The crystal's structure or ground state is in some doubt; see the notes after the results.", "values": {"band_gap_eV": 2.31, "gap_type": "indirect", "valence_top_at": "zone-boundary point k = (0, 0, 1.5)", "conduction_bottom_at": "Γ", "least_direct_gap_eV": 2.37, "least_direct_gap_at": "zone-boundary point k = (0.5, 0, 0.5)", "sizes_of_the_largest_moments_within_atomic_spheres_μB": {"Mo": 1.13}}, "structure": {"cell": {"a": 5.136, "c": 13.934}, "sites": [["Mg", "3a", 0, 0, 0], ["Mo", "3b", 0, 0, 0.5], ["F", "18f", 0.0039, 0.3882, 0.2507]], "relaxed_in": "r²SCAN+U (U = 2.7 eV on Mo)", "starting_structure": "a calculated one from the Materials Project"}, "ground_state": {"method": "r²SCAN+U", "program": "dft", "energy_above_hull_meV_per_atom": 0, "band_gap_eV": 1.95, "magnetic_order": "ferromagnetic", "kind_of_order_is_decided_in_this_method": false}, "notes_on_the_results": {"notes": ["Both edges belong to the majority spin.", "The remaining notes are on the crystal's structure and ground state.", "The magnetic order is undecided, since the lowest states are too close to rank with confidence."]}, "run_times": {"this_property": ["HSE06 single point with band energies (8 atoms, 4×4×4 k-mesh, bands at 2 k-points, spin-polarised): 17 s on 16 vCPUs (AMD EPYC).", "PBEsol+U single point, 2 runs (8 atoms, 3×3×3 k-mesh, spin-polarised): 5 s each on 4 vCPUs (AMD EPYC).", "PBEsol+U search for the lowest filling of the orbitals (8 atoms, 3×3×3 k-mesh, spin-polarised, light settings): 13 s on 4 vCPUs (AMD EPYC).", "HSE06 single point with band energies (8 atoms, 4×4×4 k-mesh, bands at 2 k-points, spin-polarised): 30 s on 16 vCPUs (AMD EPYC).", "Together these used 14 vCPU-minutes."]}}